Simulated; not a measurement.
{"formula": "HgMnBr3", "space_group": "C2/m", "property": "magnetic ordering temperature, exchange couplings and magnons", "method": {"name": "r²SCAN+U+rVV10 (U = 1.7 eV on Mn) fit to collinear orders' energies, with a classical Monte Carlo", "program": "The DFT code and UppASD 6.0.2", "known_error": "On oxides and fluorides with a U it was mostly too low, and came within a quarter of the measured ordering temperature for 7 of 9 in our first test but only 1 of 11 in a second, where it gave 0.1 to 2 times the measured one, and it was far too high for a ferromagnetic iodide."}, "notes": ["The couplings are from the energies of collinear orders, with the relaxed crystal held. 15 runs were made, in cells of up to 20 atoms. The k-meshes have 18 to 36 points.", "The Curie–Weiss temperature is much rougher than an ordering temperature, and can have the wrong sign where couplings compete.", "A coupling's neighbours are the number of such pairs that an atom of its first site has, on average.", "With the same couplings, quantum spins S would have mean-field and Curie–Weiss temperatures (S + 1)/S times as large as these classical ones.", "With a U the couplings and magnons may still be too strong. Classical spins order too low, which can hide that in the temperature.", "The values leave out spin–orbit coupling.", "The remaining notes are on the crystal's structure and ground state.", "In our tests on five chlorides and bromides, the gap in r²SCAN with a U was up to 1.5 eV too narrow.", "r²SCAN+U+rVV10 can choose the wrong magnetic order, or give one to a crystal that really has none."], "caution": "Some of these results are doubtful; see the notes after them.", "values": {"neel_temperature_K": null, "mean_field_temperature_K": 59, "curie_weiss_temperature_K": -52, "model_keeps_the_order": true, "magnon_bandwidth_meV": 6.6, "fastest_magnon_speed_km_per_s": 4.7, "mean_spins_with_what_they_induce_μB": {"Mn": 5.0}, "chief_couplings": [{"pair": "Mn–Mn", "distance_Å": 3.72, "neighbours": 1, "spins": "parallel", "J_meV": 0.46}, {"pair": "Mn–Mn", "distance_Å": 3.87, "neighbours": 2, "spins": "half opposed", "J_meV": 0.6}, {"pair": "Mn–Mn", "distance_Å": 5.48, "neighbours": 2, "spins": "opposed", "J_meV": -7.05}, {"pair": "Mn–Mn", "distance_Å": 6.63, "neighbours": 2, "spins": "opposed", "J_meV": -0.16}, {"pair": "Mn–Mn", "distance_Å": 6.66, "neighbours": 4, "spins": "half opposed", "J_meV": -0.09}, {"pair": "Mn–Mn", "distance_Å": 7.74, "neighbours": 1, "spins": "opposed", "J_meV": -0.33}]}, "structure": {"cell": {"a": 12.132, "b": 5.484, "c": 8.393, "beta": 96.06}, "sites": [["Hg", "4i", 0.0953, 0, 0.445], ["Mn", "4i", 0.3581, 0, 0.0645], ["Br", "4i", 0.151, 0, 0.931], ["Br", "4i", 0.2955, 0, 0.3658], ["Br", "4i", 0.4406, 0, 0.7856]], "relaxed_in": "r²SCAN+U+rVV10 (U = 1.7 eV on Mn)", "starting_structure": "a calculated one from the Alexandria database"}, "ground_state": {"method": "r²SCAN+U+rVV10", "program": "dft", "energy_above_hull_meV_per_atom": 25, "magnetic_order": "antiferromagnetic"}, "notes_on_the_results": {"notes": ["They are fitted to E = −Σ J e·e over pairs of unit vectors, so a positive J favours parallel spins. There are 6 couplings, out to 7.7 Å, which take in those of longer bonds. The fit misses the energies by 0.11 meV per spin, where those energies span 16 meV per spin.", "All of one atom's couplings add up to: Mn +15.2 meV. In such a sum each counts as positive where it favours this order. In the model, parallel spins lie 14 meV per spin above this order, with the structure held.", "In the model this order is stable against every small turn, so no spiral, canting or other order lies lower.", "In a classical Monte Carlo (UppASD) it orders at 13 K, against 59 K in mean field. In one direction the order has next to no stiffness, so the Monte Carlo's figure depends much on the shape of the sample that was simulated, and isn't given as a value.", "The magnons are from linear spin-wave theory without anisotropy. The long waves' speed in the slowest direction couldn't be settled."]}, "run_times": {"this_property": ["r²SCAN+U+rVV10 single point, 13 runs (20 atoms, spin-polarised): from 4 s (18 k-points) to 20 s (24 k-points) on 16 vCPUs, summing to 1.7 min.", "r²SCAN+U+rVV10 single point, 2 runs (10 atoms, 36 k-points, spin-polarised): 14 to 27 s each on 4 vCPUs (Intel Xeon).", "UppASD, classical Heisenberg Monte Carlo temperature scan with the model's ground state and spin waves (4 spins and 24 couplings per cell, supercells of some thousands of spins): 25 s on 16 vCPUs (AMD EPYC).", "Together these used 36 vCPU-minutes."]}}